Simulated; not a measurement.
{"formula": "CrMnPt2", "space_group": "Pmmm", "property": "plasma frequency and Fermi velocity", "method": {"name": "r²SCAN", "program": "The DFT code and BoltzTraP2 26.3.1", "known_error": "In our tests on 28 metals, its plasma frequencies missed the measured ones by 13% in the median and were mostly too high, most of all in the magnets Fe and FeSn, at 1.7 and 2.6 times the measured."}, "notes": ["BoltzTraP2 interpolated the bands from 5321 irreducible k-points. The sums over the Fermi surface are at 300 K, without spin–orbit coupling. The plasma frequency is Drude's, unscreened. All electrons are taken to have one mean free path λ, which isn't calculated. Correlations that make electrons heavier are left out.", "These are the figures of the magnetic order that is given, and can change much with that order.", "The remaining notes are on the crystal's structure and ground state.", "r²SCAN puts the magnetic metals Cr, Fe and Co too low in energy beside many of their compounds, so one that has been made can seem unstable, most of all where that element is among its competing phases.", "r²SCAN can give a metal moments that are too large, or that the real one lacks, and can choose the wrong order."], "structure": {"cell": {"a": 2.776, "b": 3.765, "c": 5.547}, "sites": [["Cr", "1a", 0, 0, 0], ["Mn", "1c", 0, 0, 0.5], ["Pt", "2t", 0.5, 0.5, 0.2506]], "relaxed_in": "r²SCAN", "starting_structure": "a calculated one from the Alexandria database"}, "values": {"plasma_frequency_eV": 3.95, "rms_fermi_velocity_1e5_m_per_s": 4.27, "resistivity_times_mean_free_path_1e-16_ohm_m2": 15.3, "lowest_plasma_frequency_eV": 3.66, "highest_plasma_frequency_eV": 4.15, "resistivity_times_mean_free_path_along_best_axis_1e-16_ohm_m2": 14.2, "resistivity_times_mean_free_path_along_worst_axis_1e-16_ohm_m2": 17.1}, "ground_state": {"method": "r²SCAN", "program": "dft", "energy_above_hull_meV_per_atom": 30, "magnetic_order": "antiferromagnetic"}, "notes_on_the_results": {"notes": ["The plasma frequency is 4.15 eV along a, 4.04 along c and 3.66 along b, with a root mean square of 3.95. On their own k-mesh, these sums have 0.48 states per eV and atom at the Fermi level.", "The resistivity times λ is 14.2 × 10⁻¹⁶ Ω m² along a, 15.0 along c and 17.1 along b, with a harmonic mean of 15.3.", "The remaining notes are on the crystal's structure and ground state.", "The crystal lies 30 meV per atom above another structure of this formula, one from our own calculations in space group P4/mmm."]}, "run_times": {"this_property": ["r²SCAN single point with band energies, 21 runs (8 atoms, 784 k-points, spin-polarised): from 13 s (bands at 372 k-points) to 61 s (bands at 320 k-points) on 16 vCPUs, summing to 14 min.", "BoltzTraP2, band interpolation and Boltzmann transport, 4 runs (8 atoms): from 7 s (12 bands, 125 irreducible k-points) to 47 s (16 bands, 1,944 irreducible k-points) on 4 vCPUs (AMD EPYC), summing to 77 s.", "BoltzTraP2, band interpolation and Boltzmann transport (8 atoms, 16 bands, 5,321 irreducible k-points): 3.2 min on 32 vCPUs (Intel Xeon).", "Together these used 5.6 vCPU-hours."]}}